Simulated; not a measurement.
{"formula": "CaAg2SnF8", "space_group": "P2/m", "property": "electric field gradients and quadrupole couplings", "method": {"name": "r²SCAN", "program": "dft", "known_error": "In our tests on 74 crystals, 83 quadrupole couplings of various elements lay typically 10% from the measured ones, and within 25% four times in five, though small ones can be far off."}, "notes": ["The gradients are for atoms at rest. Vzz is the tensor's principal value of largest size. A coupling is the size of eQVzz/h, for the isotope's tabulated quadrupole moment Q (Stone, IAEA, INDC(NDS)-0833, 2021). A site's number counts its element's sites in the structure's order.", "Spin–orbit coupling is left out, which can move the gradients at and beside Sn. In our tests it moved some heavy elements' by next to nothing, and Bi's in Bi₂Se₃ by over half.", "The remaining notes are on the crystal's structure and ground state.", "r²SCAN puts Cu's and Ag's filled d levels too high, so such a compound's gap is typically 1 to 2 eV too narrow, and can close."], "caution": "Some of these results are doubtful; see the notes after them.", "values": {"sites": {"Ag": {"Vzz_1e21_V_per_m2": 8.69, "asymmetry": 0.19}, "Ca": {"Vzz_1e21_V_per_m2": -4.59, "asymmetry": 0.59, "Vzz_axis": "towards a neighbouring F", "isotope": "43Ca", "quadrupole_coupling_size_MHz": 4.53, "highest_NQR_line_MHz": 0.935}, "Sn": {"Vzz_1e21_V_per_m2": 13.4, "asymmetry": 0.12}, "F1": {"Vzz_1e21_V_per_m2": 0.83, "asymmetry": 0.9}, "F2": {"Vzz_1e21_V_per_m2": 11.4, "asymmetry": 0.02}, "F3": {"Vzz_1e21_V_per_m2": 10.7, "asymmetry": 0.23}}}, "structure": {"cell": {"a": 4.16, "b": 7.267, "c": 5.762, "beta": 96.02}, "sites": [["Ag", "2i", 0, 0.2436, 0], ["Ca", "1g", 0.5, 0, 0.5], ["Sn", "1h", 0.5, 0.5, 0.5], ["F", "2m", 0.0295, 0, 0.2724], ["F", "2n", 0.0888, 0.5, 0.2952], ["F", "4o", 0.4119, 0.2863, 0.7035]], "relaxed_in": "r²SCAN", "starting_structure": "a calculated one from the Alexandria database"}, "ground_state": {"method": "r²SCAN", "program": "dft", "energy_above_hull_meV_per_atom": 77, "magnetic_order": "none"}, "notes_on_the_results": {"notes": ["Where the asymmetry is near 1, Vzz's sign and axis say little.", "The remaining notes are on the crystal's structure and ground state.", "The crystal's relaxation moved far from the starting structure."]}, "run_times": {"this_property": ["r²SCAN single point with electric field gradients (12 atoms, 210 k-points): 14 s on 4 vCPUs (AMD EPYC)."]}}